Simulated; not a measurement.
{"formula": "AcCoTcO6", "space_group": "P312", "property": "Bader charges", "method": {"name": "r²SCAN+U (U = 2.3 eV on Co), with Bader's analysis of the density", "program": "our DFT code", "known_error": "In our tests on over 100 crystals, our DFT code's and VASP's mean charges of an element differed by 0.01 e in the median, and by about 0.3 e at most, in perchlorates, where our DFT code's match a calculation with all the electrons."}, "notes": ["A Bader charge is not an oxidation state: in a salt it's usually smaller, and in an alloy it also counts how the atoms share the space.", "Our own script averages the atoms' charges, and gives any maximum of the density on a bond between two like atoms of a non-metal or metalloid to those atoms.", "The values leave out spin–orbit coupling.", "The remaining notes are on the crystal's structure and ground state.", "r²SCAN+U can choose the wrong magnetic order, or give one to a crystal that really has none."], "caution": "The crystal's structure or ground state is in some doubt; see the notes after the results.", "values": {"mean_charges_e": {"Co": 1.56, "Ac": 2.43, "Tc": 2.52, "O": -1.08}, "mean_basin_volumes_Å3": {"Co": 7.1, "Ac": 22.3, "Tc": 9.1, "O": 13.3}}, "structure": {"cell": {"a": 5.083, "c": 5.288}, "sites": [["Co", "1a", 0, 0, 0], ["Ac", "1d", "1/3", "2/3", 0.5], ["Tc", "1e", "2/3", "1/3", 0], ["O", "6l", 0.3307, 0.0541, 0.7981]], "relaxed_in": "r²SCAN+U (U = 2.3 eV on Co)", "starting_structure": "a calculated one from the Alexandria database"}, "ground_state": {"method": "r²SCAN+U", "program": "our DFT code", "energy_above_hull_meV_per_atom": 55, "magnetic_order": "antiferromagnetic"}, "notes_on_the_results": {"notes": ["The remaining notes are on the crystal's structure and ground state.", "The crystal has moments on Tc, which has no U, and in our tests on such compounds the gap in r²SCAN+U was typically a third of HSE06's."]}, "run_times": {"this_property": ["Our DFT code, r²SCAN+U single point with Bader charges (18 atoms, 256 k-points, spin-polarised): 96 s on 16 vCPUs (Intel Xeon)."]}}